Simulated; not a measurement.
{"formula": "Pd6CuAl5", "space_group": "Immm", "property": "electric field gradients and quadrupole couplings", "method": {"name": "r²SCAN", "program": "our DFT code", "known_error": "In our tests on 74 crystals, 83 quadrupole couplings of various elements lay typically 10% from the measured ones, and within 25% four times in five, though small ones can be far off."}, "notes": ["The gradients are for atoms at rest. Vzz is the tensor's principal value of largest size. A coupling is the size of eQVzz/h, for the isotope's tabulated quadrupole moment Q (Stone, IAEA, INDC(NDS)-0833, 2021). A site's number counts its element's sites in the structure's order."], "caution": "Some of these results are doubtful; see the notes after them.", "structure": {"cell": {"a": 4.283, "b": 6.102, "c": 12.865}, "sites": [["Pd", "4g", 0, 0.257, 0], ["Pd", "8l", 0, 0.2468, 0.3304], ["Cu", "2b", 0, 0.5, 0.5], ["Al", "2c", 0.5, 0.5, 0], ["Al", "4i", 0, 0, 0.1618], ["Al", "4j", 0.5, 0, 0.3331]], "relaxed_in": "r²SCAN", "starting_structure": "a calculated one from the Alexandria database"}, "values": {"sites": {"Pd1": {"Vzz_1e21_V_per_m2": 2.12, "asymmetry": 0.48, "isotope": "105Pd", "quadrupole_coupling_size_MHz": 33.9, "highest_NQR_line_MHz": 9.76}, "Pd2": {"Vzz_1e21_V_per_m2": -1.91, "asymmetry": 0.4, "isotope": "105Pd", "quadrupole_coupling_size_MHz": 30.4, "highest_NQR_line_MHz": 8.86}, "Cu": {"Vzz_1e21_V_per_m2": -0.23, "asymmetry": 0.59, "Vzz_axis": "along b", "isotope": "63Cu", "quadrupole_coupling_size_MHz": 1.21, "highest_NQR_line_MHz": 0.637}, "Al1": {"Vzz_1e21_V_per_m2": 0.52, "asymmetry": 0.05, "isotope": "27Al", "quadrupole_coupling_size_MHz": 1.86, "highest_NQR_line_MHz": 0.557}, "Al2": {"Vzz_1e21_V_per_m2": -0.19, "asymmetry": 0.06, "isotope": "27Al", "quadrupole_coupling_size_MHz": 0.673, "highest_NQR_line_MHz": 0.202}, "Al3": {"Vzz_1e21_V_per_m2": 0.05, "asymmetry": 0.17, "isotope": "27Al", "quadrupole_coupling_size_MHz": 0.168, "highest_NQR_line_MHz": 0.05}}}, "ground_state": {"method": "r²SCAN", "program": "our DFT code", "energy_above_hull_meV_per_atom": 23, "magnetic_order": "none"}, "notes_on_the_results": {"notes": ["At Cu, a coarser mesh of k-points changes the gradient by 9%.", "By Löwdin's projections, Cu's d orbitals hold 9.78 electrons, and dxy + dx²−y² − (dxz + dyz)/2 − dz² is 0.00, with z along the axis of Vzz. These counts move charge from anions to cations, so they compare only between sites with like neighbours, and to about 0.03 electron. A positive imbalance makes Vzz more positive, but uneven p orbitals, which aren't counted, often outweigh it.", "The gradient at Pd1 and Pd2 is what is left of large parts that cancel. In our repeats of gradients over 0.3 × 10²¹ V/m² that passed our other checks, our DFT code's and VASP's sizes differed by over a quarter at 3 of 36 sites of Pd and 12 of 55 of Pt.", "At Pd1, Pd2, Al1, Al2 and Al3, a coarser mesh of k-points may change the gradient by up to a quarter, or by 0.04 × 10²¹ V/m² where it is small."]}, "run_times": {"this_property": ["Our DFT code, r²SCAN single point with electric field gradients (12 atoms, 1,125 k-points): 14 s on 16 vCPUs (AMD EPYC).", "Our DFT code, r²SCAN single point with electric field gradients (12 atoms, 540 k-points): 31 s on 4 vCPUs (AMD EPYC).", "Our DFT code, r²SCAN single point (12 atoms, 540 k-points): 42 s on 4 vCPUs (AMD EPYC).", "Together these used 8.6 vCPU-minutes."]}}